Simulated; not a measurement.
{"property": "XPS core-level shifts at a defect", "host": "zinc-blende InP", "formula": "InP", "space_group": "F-43m", "defect": "Mg on a site of In next to Sn on a site of In", "symbol": "Mg_In–Sn_In(0)", "charge": 0, "series": ["Core-level shifts of Mg in zinc-blende InP", "Core-level shifts of Sn in zinc-blende InP", "Core-level shifts of the host's atoms around a guest on a site of In next to Sn on a site of In in zinc-blende InP"], "method": "Every value is calculated by DFT, and not measured, in the plane-wave PAW program VASP 6.6.1. The cell has 216 sites, on a lattice from r²SCAN in our DFT code, with one mean-value k-point, a cutoff of 320 eV and the PAW files In, Mg_GW, P_GW and Sn_d. The start is the lowest state of this charge in an earlier search of many sites, shapes and spins, in r²SCAN and HSE06. Its relaxation is in the meta-GGA r²SCAN, as a closed shell. That state's bonds, charges and core levels are used to choose at most three atoms, within 5.5 Å of the defect. On that structure, r²SCAN, the screened hybrid HSE06 and the GGA PBEsol give each one's binding energy as the difference of two total energies (ΔSCF), without and with a whole core hole. Its electron leaves the cell, the valence electrons relax, and the atoms and the other core electrons are held. The hole has no spin, and there is no spin–orbit coupling. Such an energy holds a constant of the PAW file, so only its shift is given, from a reference in the same supercell. Our own code aligns each cell with the perfect one by its far atoms' core levels, and takes out the potential of a charged defect's images, as Kumagai and Oba's point charges (Phys. Rev. B 89, 195205) in the crystal's calculated static permittivity. Bader charges are from critic2, with the smooth valence density summed in the whole density's basins, so they can differ from all-electron ones. The warm-ups start from neutral atoms' density, which in a charged cell draws a harmless warning from VASP's mixer (BRMIX).", "definitions": "A positive shift is to a higher binding energy. It's that between two peaks of one sample, with one Fermi level, in the limit of few defects. A defect that moves the Fermi level also moves all the peaks together, which isn't counted. A charged defect's own potential is counted, with no screening by free carriers or by a nearby defect of the other sign. The initial-state part is from the Kohn–Sham core level in the ground state, and the screening part is the rest, which is negative where the electrons screen the hole better than at the reference. The final state is the one that an SCF with a closed shell reached, and there are no satellites, widths or intensities. Few atoms lie beside a dilute defect, so a shift doesn't show that its peak could be seen. A small v is a vacancy.", "lab_check": "This method missed its lab check, whose mark was a mean miss of 25%. On 36 shifts of a host's atom with one or two known bonds changed, r²SCAN's mean miss was 0.63 eV, or 56% of the measured shifts' mean size (59% in HSE06 and 52% in PBEsol). Of the 34 that were measured at 0.3 eV or more, it gave 33 the right sign and 1 almost no shift, but it gave the smaller shift of Si–H in silicon the wrong sign. All are lines of O, C, Si, Ge or As, so no metal's line was checked, and none was measured at a lone defect in a bulk crystal. They are of the same bond at a surface, at an interface or in a film, where its strain, screening and charge differ. Our shift was too large in 13 of the 14 where our defect was charged (mostly O–H), and too small in 15 of the 22 where it was neutral. On 6 shifts between two forms of a guest, mostly in heavily doped or implanted samples, r²SCAN's mean miss was 2.55 eV (89%), with every sign right. Most of that miss is from two shifts in SiO₂ between forms of opposite charge, which it made about 2.5 times too large.", "known_error": "In our tests in r²SCAN, a cell about twice as large moved 35 shifts at 16 charged defects by a mean 0.02 eV (1.5% of their mean size) and at most 0.08, and 12 shifts at 6 neutral ones by a mean 0.04 eV (6%) and at most 0.15, at a deep defect in silicon. A cutoff of 600 eV with harder PAW files for the light elements moved 20 shifts by a mean 0.01 eV (0.7%). Like atoms' core levels in the perfect cells differ by up to 0.04 eV, and mostly by under 0.01, so a shift of under 0.1 eV means little. Searching 61 defects again, with three times the random moves, found a lower state at 7 of their 183 stable charges (4%).", "notes": ["With one k-point, atoms that should be alike beside a deep defect in silicon can differ in their places and shifts, and the most shifted of them is the one given. This host's narrow gap probably gives it the same error.", "In our test on one pair of gas molecules, the frozen core of this PAW file for Mg made the Mg 2p shift 13% larger than all-electron ΔSCF's in PySCF.", "In our tests on a few gas molecules, the frozen core of this PAW file for P made P 2p shifts about 8% larger than all-electron ΔSCF's in PySCF."], "lines": [{"line": "Mg 2p", "atom": "Mg1", "which": "the defect's own Mg", "neighbours_in_r²SCAN": "4 P at 2.50 to 2.55 Å", "Bader_charge_in_r²SCAN_e": 1.55, "against": "the line of Mg_In(-1) in the same crystal", "shift_eV": {"r²SCAN": 0.31, "HSE06": 0.32, "PBEsol": 0.29}, "agreement_between_methods": "The three methods agree on the sign. They span 0.03 eV, or 10% of their mean size.", "parts_in_r²SCAN_eV": {"initial_state": 0.31, "screening": 0.0}, "alignment_and_images_included_in_r²SCAN_eV": 0.19, "reference_sites_in_r²SCAN": [{"neighbours": "4 P at 2.51 Å", "Bader_charge_e": 1.55}]}, {"line": "Sn 3d", "atom": "Sn2", "which": "the defect's own Sn", "neighbours_in_r²SCAN": "4 P at 2.50 to 2.53 Å", "Bader_charge_in_r²SCAN_e": 1.01, "against": "the line of Sn_In(+1) in the same crystal", "shift_eV": {"r²SCAN": -0.27, "HSE06": -0.28, "PBEsol": -0.26}, "agreement_between_methods": "The three methods agree on the sign. They span 0.02 eV, or 7% of their mean size.", "parts_in_r²SCAN_eV": {"initial_state": -0.28, "screening": 0.01}, "alignment_and_images_included_in_r²SCAN_eV": -0.19, "reference_sites_in_r²SCAN": [{"neighbours": "4 P at 2.53 Å", "Bader_charge_e": 1.01}]}, {"line": "P 2p", "atom": "P5", "which": "the P whose bonds the defect changes most, or one of several such, which is on or near a site of its own, 2.5 Å from the nearest part of the defect", "neighbours_in_r²SCAN": "1 Sn at 2.50 Å, 1 Mg at 2.55 Å and 2 In at 2.58 Å", "Bader_charge_in_r²SCAN_e": -1.02, "against": "the line of P in the perfect crystal", "shift_eV": {"r²SCAN": 0.06, "HSE06": 0.04, "PBEsol": 0.03}, "agreement_between_methods": "The three methods agree that it's within 0.1 eV of zero. They span 0.03 eV.", "parts_in_r²SCAN_eV": {"initial_state": -0.01, "screening": 0.07}, "alignment_and_images_included_in_r²SCAN_eV": 0.0, "reference_sites_in_r²SCAN": [{"neighbours": "4 In at 2.56 Å", "Bader_charge_e": -0.82}]}], "structure_in_r²SCAN": {"shape": "One Mg lies on a 4-fold site of In, with 4 P at 2.50 to 2.55 Å. One Sn lies on a 4-fold site of In, with 4 P at 2.50 to 2.53 Å. Those two atoms are 4.17 Å apart.", "largest_force_eV_per_Å": 0.03, "triplet_above_the_closed_shell_at_this_structure_and_k_point_eV": 1.68, "nearest_and_most_shifted_atoms": {"columns": "atom, x, y and z (Å from the defect's middle), Bader charge (e), and initial-state shift (eV; In 3d, Mg 2p, P 2p and Sn 3d) from its own site in the perfect crystal, or for one of the defect's own atoms from its reference. The initial-state shifts of In are rough here, with the d shell frozen, which has moved them by up to 0.6 eV, or more than their size", "rows": ["Mg1 0.024 -1.474 1.475 +1.55 +0.31", "Sn2 -0.024 1.474 -1.475 +1.01 -0.28", "P3 1.445 -0.019 2.924 -1.05 -0.47", "P4 1.444 -2.924 0.020 -1.05 -0.48", "P5 -1.425 0.008 -0.008 -1.02 -0.01", "P6 -1.451 -2.905 2.904 -1.05 -0.50", "P7 -1.456 2.951 -2.951 -0.82 +0.41", "P8 1.459 0.028 -2.934 -0.83 +0.38", "P9 1.459 2.934 -0.029 -0.83 +0.38", "In10 2.942 -1.506 -1.436 +0.82 +0.01", "In11 2.943 1.438 1.508 +0.82 +0.02", "In12 -2.941 -1.449 -1.495 +0.82 +0.04", "In13 -0.031 -4.394 4.395 +0.82 -0.12", "In14 -2.941 1.493 1.450 +0.82 +0.04", "In15 2.936 -1.442 4.406 +0.82 -0.12", "In16 2.937 -4.406 1.444 +0.82 -0.12", "In17 -2.963 1.460 -4.446 +0.82 +0.14", "In18 0.028 4.449 -4.453 +0.82 +0.14"]}, "references": {"Mg_In(-1)": "One Mg lies on a 4-fold site of In, with 4 P at 2.51 Å.", "Sn_In(+1)": "One Sn lies on a 4-fold site of In, with 4 P at 2.53 Å."}, "primitive_cell_Å": ["2.9534 -2.9534 0.0000", "-2.9534 0.0000 -2.9533", "2.9534 2.9534 0.0000"], "supercell_matrix": [[-3, -6, -3], [-3, 0, 3], [-3, 0, -3]], "nearest_image_Å": 17.7}, "run_times": ["r²SCAN relaxation in VASP, with core levels and a triplet's single point, 3 runs (216 atoms): 741 to 1,420 s each on 16 vCPUs (AMD EPYC).", "r²SCAN relaxation of the perfect cell in VASP, with core levels (216 atoms): 286 s on 16 vCPUs (Intel Xeon).", "r²SCAN single point in VASP, and its Bader charges in critic2, 4 runs (216 atoms): 356 to 501 s each on 16 vCPUs (AMD EPYC, Intel Xeon).", "r²SCAN single points without a core hole and with each, in VASP, from a semilocal warm-up, 4 runs (216 atoms): 763 to 2,332 s each on 16 vCPUs (AMD EPYC, Intel Xeon).", "HSE06 single point without a core hole, in VASP, from a semilocal warm-up, 4 runs (216 atoms): 1,389 to 2,159 s each on 16 vCPUs (AMD EPYC, Intel Xeon).", "HSE06 single point with a core hole, in VASP, from a semilocal warm-up, 6 runs (216 atoms): 1,390 to 2,738 s each on 16 vCPUs (AMD EPYC, Intel Xeon).", "PBEsol single points without a core hole and with each, in VASP, from a semilocal warm-up, 4 runs (216 atoms): 291 to 1,119 s each on 16 vCPUs (AMD EPYC).", "PBEsol single point without a core hole, in VASP, from a semilocal warm-up (216 atoms): 126 s on 16 vCPUs (Intel Xeon)."]}